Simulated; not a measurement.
{"formula": "CsCeHgBr6", "space_group": "P312", "property": "effective masses", "method": {"name": "r²SCAN+rVV10 without spin–orbit coupling or phonons, as the bare bands' conductivity masses, averaged over each edge's carriers at 300 K", "program": "The DFT code and BoltzTraP2 26.3.1", "known_error": "We have no test on magnets or on bands as narrow as its holes', whose masses depend strongly on the functional, and whose real carriers often hop as small polarons."}, "notes": ["A carrier's mass is the harmonic mean over directions.", "The distance to the next band is the least at one k-point, among the states within 0.1 eV of the edge.", "A density-of-states mass is that of one band with both spins which would hold as many carriers.", "Spin–orbit coupling on its heavy atoms can change the masses markedly.", "The moments are held in their order, which a real crystal may have lost at 300 K. Another order, even of nearly the same energy, can halve or double a heavy mass.", "Values are capped at 50 mₑ. A heavier mass is only rough, and the interpolation's noise can make it far too light.", "The remaining notes are on the crystal's structure and ground state.", "r²SCAN leaves the 4f electron of trivalent Ce at the Fermi level, which can make an insulator a metal. A partly filled 4f shell has several states in r²SCAN, and a calculation can end in one that is up to 0.1 eV per atom above the lowest.", "Beside the open 4f shell of trivalent Ce, Eu or Yb, the gap in r²SCAN+rVV10 usually opens at the 4f levels, and was 4 to 8 times too narrow in our tests on five oxides.", "r²SCAN+rVV10 can choose the wrong magnetic order, or give one to a crystal that really has none."], "caution": "Some of these results are doubtful; see the notes after them.", "structure": {"cell": {"a": 7.383, "c": 7.826}, "sites": [["Cs", "1a", 0, 0, 0], ["Ce", "1d", "1/3", "2/3", 0.5], ["Hg", "1f", "2/3", "1/3", 0.5], ["Br", "6l", 0.3809, 0.0097, 0.7163]], "relaxed_in": "r²SCAN+rVV10", "starting_structure": "a calculated one from the Alexandria database"}, "values": {"electron_mass_mₑ": 1.1, "electron_masses_by_direction_mₑ": {"in the ab plane": 1.0, "along c": 1.2}, "electron_density_of_states_mass_mₑ": 0.73, "effective_density_of_conduction_states_at_300_K_per_cm3": 1.6e+19, "conduction_bottom_at": "Γ", "distance_to_the_next_conduction_band_of_its_spin_eV": 0.31, "distance_to_the_conduction_bottom_of_the_other_spin_eV": 0.03, "hole_mass_mₑ": "over 50", "hole_masses_by_direction_mₑ": {"in the ab plane": "over 50", "along c": "over 50"}, "hole_density_of_states_mass_mₑ": 22, "effective_density_of_valence_states_at_300_K_per_cm3": 2.6e+21, "valence_top_at": "M", "distance_to_the_next_valence_band_of_its_spin_eV": 1.85, "distance_to_the_valence_top_of_the_other_spin_eV": 1.85}, "ground_state": {"method": "r²SCAN+rVV10", "program": "dft", "energy_above_hull_meV_per_atom": 78, "magnetic_order": "ferromagnetic", "kind_of_order_is_decided_in_this_method": false}, "notes_on_the_results": {"notes": ["The valence band comes within 0.02 eV of its top at Γ too.", "Holes, whose edge lies at M: 16000 mₑ in the ab plane and 45000 along c, with a harmonic mean of 20000. Their band comes within 0.02 eV of that edge at Γ, where the gap counts as direct. Their density-of-states mass, that of one band with both spins which would hold as many carriers as all their valleys do, is 22.1 mₑ. At the edge's own wavevector, the next band of its spin lies 1.97 eV lower. Among the states within 0.1 eV of the edge, that vertical distance falls to about 1.85 eV. The other spin's edge lies about 1.85 eV lower.", "The gap of these bands, 0.79 eV, is well under HSE06's, 3.13, so their edges may be other states than the real ones, or have other shapes.", "The conduction band may be cerium's 4f, which r²SCAN misplaces.", "The remaining notes are on the crystal's structure and ground state.", "The magnetic order is undecided, since the lowest states are too close to rank with confidence. The spins lie 7.4 Å or more apart and hardly couple, so they would be paramagnetic at all but the lowest temperatures."]}, "run_times": {"this_property": ["r²SCAN+rVV10 single point with band energies, 6 runs (9 atoms, 192 k-points, spin-polarised): from 23 s (bands at 1 k-point) to 72 s (bands at 320 k-points) on 16 vCPUs, summing to 4.5 min.", "BoltzTraP2, band interpolation and Boltzmann transport (9 atoms, 6 bands, 93 irreducible k-points): 4 s on 4 vCPUs (AMD EPYC).", "Together these used 73 vCPU-minutes."]}}